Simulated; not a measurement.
{"formula": "BaLa4Si3O13", "space_group": "P6_3", "property": "refractive index and optical absorption", "method": {"name": "r²SCAN by independent particles, moved to HSE06's gap, without excitons, local fields, phonons or spin–orbit coupling", "program": "dft", "known_error": "In our tests on 54 crystals with direct gaps over 1.2 eV, it missed the refractive index measured below the gap by 3% on average, while Abbe numbers were about a quarter too high, and absorption near the edge was often only half the measured."}, "notes": ["r²SCAN misplaces the f levels of La, so the transitions from or to them are unreliable.", "The onsets share the error of HSE06's gap. In our tests on 19 crystals other than halides to which it gave over 6 eV, HSE06 missed the measured gap, mostly an edge of absorption, by 0.65 eV on average, and was usually too narrow.", "The remaining notes are on the crystal's structure and ground state.", "The gap in r²SCAN is typically 20 to 30% too narrow, by our tests."], "values": {"refractive_index_at_long_wavelengths": 1.82, "electronic_permittivity": 3.31, "refractive_index_at_589_nm": 1.84, "refractive_index_at_589_nm_by_polarisation": {"across c": 1.85, "along c": 1.83}, "birefringence_at_long_wavelengths": 0.02, "birefringence_at_589_nm": 0.022, "abbe_number": 55, "onset_of_direct_absorption_at_1_per_μm_eV": 6.6, "onset_above_band_gap_eV": 0.14, "onset_of_direct_absorption_at_10_per_μm_eV": 6.97, "direct_absorption_at_589_nm_per_μm": 0, "efficiency_of_an_ideal_solar_cell_0.5_μm_thick_by_direct_absorption_percent": 0.0}, "structure": {"cell": {"a": 9.77, "c": 7.351}, "sites": [["Ba", "2b", "1/3", "2/3", 0.0004], ["La", "2b", "1/3", "2/3", 0.4985], ["La", "6c", 0.0113, 0.2422, 0.753], ["Si", "6c", 0.0267, 0.3941, 0.2489], ["O", "2a", 0, 0, 0.2411], ["O", "6c", 0.0771, 0.3275, 0.4265], ["O", "6c", 0.0962, 0.3453, 0.0733], ["O", "6c", 0.1129, 0.5858, 0.2716], ["O", "6c", 0.1639, 0.6884, 0.7281]], "relaxed_in": "r²SCAN", "starting_structure": "a guess, made by putting other elements into another crystal's structure, and relaxing or resizing it with learned potentials"}, "ground_state": {"method": "r²SCAN", "program": "dft", "energy_above_hull_meV_per_atom": 0, "magnetic_order": "none"}, "notes_on_the_results": {"notes": ["Every transition is moved up by 1.30 eV, which makes the least direct gap 6.46 eV, as in HSE06. That is also its band gap.", "The transition across r²SCAN's least direct gap, at Γ, is weak: its Kane energy 2|p|²/m is 0.04 eV, as a mean over polarisations (0.00 across c and 0.13 along c). The first transition at that point whose mean Kane energy is 1 eV or more lies 0.80 eV higher.", "Some polarisation reaches 1 per μm at 6.58 eV, and at 6.76 eV all of them do, a spread of 0.18 eV. By axis, it is first reached at 6.76 eV across c and 6.58 eV along c.", "Up to 13 eV, the mean ε₂, smoothed by 0.1 eV, has peaks of 2.4 at 7.5 eV and 4.9 at 10.3 eV."]}, "run_times": {"this_property": ["HSE06 single point with band energies (42 atoms, 12 k-points, bands at 5 k-points): 74 s on 16 vCPUs (AMD EPYC).", "r²SCAN single point with independent-particle optics (42 atoms, 36 k-points, 378 bands, k·p interpolation between the k-points): 4.6 min on 4 vCPUs (AMD EPYC).", "r²SCAN single point with independent-particle optics (42 atoms, 36 k-points, 1 k-point for the optics, 186 empty bands): 37 s on 16 vCPUs (AMD EPYC).", "Together these used 48 vCPU-minutes."]}}